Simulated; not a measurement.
{"formula": "Tl3WF7", "space_group": "R3m", "property": "band gap and magnetic moments under pressure", "method": {"name": "r²SCAN+U (U = 3 eV on W), from cells of slightly less and more volume with the shape and atoms relaxed, at 0 K", "program": "dft", "known_error": "In our tests of r²SCAN on nine mostly stiff crystals without moments, the gap's dE/d ln V was on average 1.0 eV from the measured one and its dE/dP 7 meV per GPa, though a soft crystal's error per GPa can be many times that, and those tests say nothing of a magnet's slopes."}, "notes": ["The slopes leave out spin–orbit coupling, which can change them.", "The remaining notes are on the crystal's structure and ground state.", "The gap in r²SCAN+U may be too narrow, but a U on Mo or W can also open a gap in a crystal that is really a metal.", "The magnetic orders were compared without spin–orbit coupling, which is strong on W, and can change which is lowest.", "r²SCAN+U can choose the wrong magnetic order, or give one to a crystal that really has none."], "caution": "The crystal's structure or ground state is in some doubt; see the notes after the results.", "values": {"gap_slope_with_pressure_meV_per_GPa": 60.6, "gap_slope_with_log_volume_eV": -1.94, "least_direct_gap_slope_with_log_volume_eV": -2.99, "log_moment_slope_with_log_volume": 0.01, "hydrostatic_bulk_modulus_GPa": 32.0}, "structure": {"cell": {"a": 8.044, "c": 10.942}, "sites": [["Tl", "9b", 0.1567, 0.8433, 0], ["W", "3a", 0, 0, 0.6275], ["F", "3a", 0, 0, 0.438], ["F", "9b", 0.112, 0.888, 0.7411], ["F", "9b", 0.1905, 0.8095, 0.2397]], "relaxed_in": "r²SCAN+U (U = 3 eV on W)", "starting_structure": "a calculated one from the Alexandria database"}, "ground_state": {"method": "r²SCAN+U", "program": "dft", "energy_above_hull_meV_per_atom": 0, "band_gap_eV": 1.47, "band_gap_with_spin_orbit_eV": 1.32, "magnetic_order": "ferromagnetic", "kind_of_order_is_decided_in_this_method": false}, "notes_on_the_results": {"notes": ["With 2% less and more volume (steps of 0.02 in ln V), and the shape and atoms relaxed, in the same magnetic order, the pressure changes by +0.68 and −0.59 GPa, which is a bulk modulus of 32.0 GPa. Each 1% of volume changes a by 0.33% and c by 0.33%.", "The r²SCAN+U gap changes by +39 meV when squeezed and by −38 meV when stretched, so dE/d ln V is −1.94 eV and dE/dP is 60.6 meV per GPa.", "The least direct gap changes by +62 meV when squeezed and by −58 meV when stretched, so its dE/d ln V is −2.99 eV and its dE/dP is 93.6 meV per GPa.", "The integral of the spin density's size, which is 0.19 μB per atom, changes by −0.03% when squeezed and by +0.03% when stretched, so d ln m/d ln V is 0.01. The net moment doesn't change.", "The remaining notes are on the crystal's structure and ground state.", "The magnetic order is undecided, since the lowest states are too close to rank with confidence.", "The gap depends on the order: in r²SCAN+U and on the same k-points, another state, with opposed spins and no net moment, has a gap that is 0.15 eV wider."]}, "run_times": {"this_property": ["r²SCAN+U relaxation in a fixed cell, 5 runs (11 atoms, 200 k-points, spin-polarised): from 18 s (1 step) to 46 s (5 steps) on 16 vCPUs (Intel Xeon), summing to 2.4 min.", "r²SCAN+U single point with band energies, 3 runs (11 atoms, 200 k-points, bands at 28 k-points, spin-polarised): 12 to 16 s each on 16 vCPUs (Intel Xeon), summing to 42 s.", "Together these used 49 vCPU-minutes."]}}